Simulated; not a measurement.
{"fragment": "Mo(CO)", "formula": "MoCO", "covered_by": "C*, 13 in the cell, or 11.6 a nm²", "face": "Mo(110)", "about": "Part of a network of reactions for the thermal atomic layer deposition of Mo on itself. The slab was cut from the crystal at rev-vdW-DF2's lattice (a = 3.149 Å), and is 6.7 Å thick, with its lowest 50% of atoms held. In rev-vdW-DF2's tests of this slab with Cl, CO and an adatom, a finer k-mesh than the energies' moved an energy of adsorption by up to 0.03 eV (1.5%), a wider cell (where the site was the same) by 0.02 eV (0.8%), and more held layers by 0.02 eV (0.9%), where the percentages are of those energies' mean size. ", "method": "Plane-wave PAW DFT in our DFT code. rev-vdW-DF2 made the structures and vibrations, from starts that learned potentials proposed, and r²SCAN+rVV10, optB88-vdW and RPBE are single points on those structures. optB88-vdW is close kin to rev-vdW-DF2, so their agreement shows little. RPBE has no dispersion, so it binds large fragments too weakly, to the slab and to each other. A star marks what is adsorbed. Energies are electronic, with no zero-point energy unless they say so. PET-MAD ran with D3 dispersion. The slab is Mo64, with its lowest 32 atoms held, in a cell of 1.12 nm² by 25 Å, with a dipole correction. Its k-mesh is 2×2 shifted for structures and 3×3 for energies, which are extrapolated from a Gaussian smearing of 0.2 eV. Each energy had a search for lower electronic states. rev-vdW-DF2's also tested for a magnet, and the other methods have spin only where it found one. In a bond or a structure the slab's atoms are marked (s) and the layer's (l), and z is from the slab's highest atom under the layer alone. Atoms count as bonded within 1.22 times the sum of their covalent radii plus 0.1 Å, and hollows of different stacking aren't told apart. Wavenumbers are with the slab held still, so by the reduced mass the stretch of a bond to one of its atoms is too low, by up to about half where that atom is much the lighter. The layer is held still too, so the stretch of a heavy atom's bond to one of its light atoms can be several times too low. The layer's copies are spectators, and whatever the equation names is added to them. Every structure has that same count, which stay whole on the slab but are arranged anew, and its energy is taken against the layer alone, as its own search arranged it, which needn't be the lowest way. What is added can squeeze the spectators into the rest of a small cell, which can cost more than on a wide face at this coverage. Only a metal atom that is added, bare or in a complex, may bond to spectators, and not if one of its ligands is their like. Any other bond to one counts as another species, and so as another step. Whether such a layer would form, or last at a process's temperature, isn't tested here.", "the_layer_alone_in_rev-vdW-DF2": {"copies_by_their_bonds": {"C to 5 Mo": 7, "C to 3 Mo": 3, "C to 4 Mo": 2, "C to 6 Mo": 1}, "copies_under_a_slab_atom": 6, "it_rebuilds_the_face": "It moves atoms of the slab by up to about 1.6 Å."}, "known_errors": ["Against 9 binding energies of H, O and small molecules on Ru, Rh and Ir, derived from measurements, the mean absolute error was 0.33 eV (29% of the mean size) in rev-vdW-DF2, 0.49 (43%) in r²SCAN+rVV10, 0.33 (29%) in optB88-vdW and 0.29 (25%) in RPBE. In rev-vdW-DF2, all of them were too strong. RPBE's error is mostly that of NH₃ and two alkanes, which it binds too weakly or not at all. In rev-vdW-DF2, 7 differences between them of over 0.2 eV (0.61 on average) were 25% off, and 100% had the right sign. So rev-vdW-DF2 missed our pass mark (0.2 eV and 25%, with differences under 50% off and 85% right in sign). Trends between faces are barely tested. No measured case had a halogen, a precursor or a large ligand, or was on Mo or a compound.", "In all 26 whole reactions that were checked against tabulated enthalpies (of metal halides, carbonyls and RuO₄), all four methods put the way from the gaseous precursor to the film too far uphill, by a mean 1.6 to 1.9 eV a molecule (47% to 57% of the mean size). Their spread doesn't show this error, and how it's shared among the steps is unknown.", "That check is of clean faces. Among spectators only two values were checked, water's binding among O on Ru and CO's barrier to burning among O on Rh (with 0.44 of a layer, against the measured 0.5), and the mean absolute error was 0.18 eV (20% of the mean size) in rev-vdW-DF2, 0.33 (37%) in r²SCAN+rVV10, 0.18 (21%) in optB88-vdW and 0.27 (30%) in RPBE. These are too few for a pass.", "A lower arrangement may exist. A fragment that is no step's reactant has seldom had such a start.", "Of 161 random states and tops on covered faces, a search twice as long from another seed found one lower by over 0.1 eV for 29 (18%), by 1.12 eV at most, and only a higher one for 25. It found one for 1 of the 2 that had none.", "In 14 random cases with no spin in the narrower cells, VASP's r²SCAN+rVV10 gave the saddles' heights over their two ends within 0.008 eV of this program's on average (1.0% of their mean size), and 0.04 eV at worst."], "search": "The learned potential PET-MAD relaxed 128 starts, and then 128 changes to the lowest. Some were set aside, as two spectators came within bonding distance (59 starts); it bonded to a spectator (4 starts); it broke up (1 start); one of the slab's atoms left its site (1 start). Another learned potential relaxed the lowest again. DFT relaxed 5 of the proposed structures.", "reaction": "Mo(solid) + CH4(g) + H2O(g) → Mo(CO)* + 3 H2(g)", "its_energy_eV": {"covered": {"rev-vdW-DF2": 0.64, "r²SCAN+rVV10": 0.77, "optB88-vdW": 0.55, "RPBE": 1.01, "range": "0.46 eV, 62% of their mean size (0.22 eV without RPBE)", "signs": "agree"}, "clean": {"rev-vdW-DF2": 1.69, "r²SCAN+rVV10": 1.91, "optB88-vdW": 1.59, "RPBE": 2.15}}, "rise_from_the_clean_face_eV": {"rev-vdW-DF2": -1.05, "r²SCAN+rVV10": -1.15, "optB88-vdW": -1.04, "RPBE": -1.14, "range": "0.11 eV, 10% of their mean size (0.11 eV without RPBE)", "signs": "agree"}, "in_rev-vdW-DF2": {"bonded": "Mo to 5 Mo; C to 1 Mo; O to 1 Mo; Mo to a spectator's C (×2)", "bonded_on_the_clean_face": "Mo to 4 Mo; C to 3 Mo; O to 1 Mo", "bonds_to_the_slab_Å": {"Mo1–Mo(s)": [2.6, 2.77, 2.88, 3.11, 3.25], "C2–Mo(s)": [2.24], "O3–Mo(s)": [2.29]}, "own_bonds_Å": {"Mo1–C2": 1.99, "C2–O3": 1.22}, "bader_charge_e": 0.15, "bader_charges_e": {"Mo1": 0.93, "C2": 0.32, "O3": -1.11}, "work_function_eV": {"the_layer_alone": 4.39, "with_it": 4.63}, "wavenumbers_cm-1": "74 130 185 208 213 360 430 483 1572", "to_the_nearest_spectators_Å": ["Mo1–C(l) 2.07", "Mo1–C(l) 2.10", "O3–C(l) 3.20"], "structure_Å": "Mo1 0.00 0.00 0.50; C2 0.81 -1.45 1.59; O3 1.49 -2.32 2.13; Mo(s) -0.29 -2.03 -1.37; Mo(s) -1.83 0.41 -1.69; Mo(s) -0.72 2.62 -1.29; Mo(s) 2.16 -2.17 -0.05; Mo(s) 1.65 0.30 -1.49; C(l) 0.82 1.78 -0.15; C(l) -1.78 -0.96 -0.08; C(l) 3.71 -3.51 0.15"}, "notes_on_the_results": {"doubts": ["Mo(CO)*, with the layer, moves an atom of the slab by about 1.88 Å, so it doesn't simply lie on the face as that was cut."]}, "run_times": ["a search for a fragment's layers with the learned potential PET-MAD (82 atoms): 2,179 s on 16 vCPUs (AMD EPYC).", "anneals by molecular dynamics, and relaxations with a learned potential, and not DFT (77 atoms): 88 s on one shared H100.", "relaxations with a learned potential, and not DFT, 2 runs (77 to 80 atoms): 1 to 2 s each on one shared H100.", "rev-vdW-DF2 relaxation of a slab in our DFT code, 10 runs (77 to 80 atoms): 50 to 296 s each on 16 vCPUs (AMD EPYC, Intel Xeon).", "rev-vdW-DF2 single point on a slab in our DFT code, with a search for lower electronic states, 6 runs (77 to 80 atoms): 53 to 479 s each on 16 vCPUs (AMD EPYC, Intel Xeon).", "a search for a fragment's poses with the learned potential PET-MAD (67 atoms): 124 s on 16 vCPUs (AMD EPYC).", "a search for a fragment's poses among spectators with the learned potential PET-MAD (80 atoms): 902 s on 16 vCPUs (AMD EPYC).", "r²SCAN+rVV10 single point on a slab in our DFT code, with a search for lower electronic states, 3 runs (77 to 80 atoms): 155 to 589 s each on 16 vCPUs (AMD EPYC, Intel Xeon).", "optB88-vdW single point on a slab in our DFT code, with a search for lower electronic states, 3 runs (77 to 80 atoms): 59 to 236 s each on 16 vCPUs (AMD EPYC, Intel Xeon).", "RPBE single point on a slab in our DFT code, with a search for lower electronic states, 3 runs (77 to 80 atoms): 36 to 208 s each on 16 vCPUs (AMD EPYC, Intel Xeon).", "rev-vdW-DF2 force constants of an adsorbate by finite differences in our DFT code (80 atoms): 354 s on 16 vCPUs (AMD EPYC)."]}